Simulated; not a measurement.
{"material": "amorphous SiO₂/largely crystalline HfO₂ with an oxide layer of 50% Li and 50% P", "family": "dipole layers between amorphous silica and largely crystalline hafnia", "design": {"dopant": "Li", "codopant": "P", "share": 50}, "added_cations_1e14_per_cm2": {"Li": 3.63, "P": 3.63}, "method": "Learned potentials made this structure. NEP89 quenched the two films, and PET-MAD relaxed them, and then, with every mass set to 25 u, melted the middle of the stack at 5000 K, held it at 3200 K for 4.5 ps, cooled it to 1400 K in 9 ps and then to 100 K, and relaxed it. r²SCAN at 500 eV (PAW, Γ point, dipole correction) then relaxed it for up to 12 steps, towards 0.12 eV/Å. Atoms tagged 0 stayed where the potentials put them, and those tagged 2 moved as one body. The undoped stacks' and crystalline oxides' values were calculated beforehand in the DFT code, with the same PAW files. A threshold shift is the vacuum step of a blank, which is the same stack with a layer of HfO₂, less this stack's. In trials with P alone, no chain of bonds joined the silica to the hafnia in 3 of 16 cells. The shift of such a cell is that of two separate faces with the oxide between them, and not of a bonded gate stack.", "check_against_measurements": "This method missed its check: for six elements, differences between mean shifts were 0.32 V off, where 0.25 was allowed and predicting no change gives 0.44. That supports a large change's direction, and not its size. The other quantities are unchecked. No measured shift was compared for Li. No measured shift was compared for P.", "limits": "There is no silicon channel, gate metal or fixed charge, and the layer was put at the interface by hand. The potentials have no explicit long-range electrostatics. PET-MAD's energies favour large dipoles more than r²SCAN's do, so it probably exaggerates differences between layers. The slab's free faces can set its gap. The melt's height is fixed by an assumed volume for each oxide, which the added thickness mostly repeats.", "note": "This is one small glass. Its step scatters from glass to glass by 0.6 to 1.2 V, depending on the layer, so only the mean of many is a prediction. A state's shares are as the DFT code divides it among the atoms, and another division would give other shares.", "zero_of_the_shifts": "The blank only adds HfO₂ to HfO₂, which should shift nothing, yet its vacuum step lies 0.26 ± 0.05 V from that of the stack with no layer, for an unknown cause. So the zero of these shifts is unsure by about that much, and those from the blank were mostly more negative than the measured ones.", "threshold_shift_of_all_cells_V": {"mean": -0.717, "standard_error": 0.1, "cells": 127, "mean_from_the_stack_with_no_layer": -0.445}, "r2SCAN": {"vacuum_step_hafnia_less_silica_eV": -2.145, "slab_gap_eV": 2.838, "highest_filled_state_shares": {"Si": 0.05, "O": 0.92, "Hf": 0.0, "P": 0.0, "Li": 0.02}, "lowest_empty_state_shares": {"Si": 0.0, "O": 0.38, "Hf": 0.62, "P": 0.0, "Li": 0.0}, "threshold_shift_V": 0.752, "largest_force_left_eV_per_angstrom": 0.864, "dopants": {"Li": {"effective_coordination_number": 2.82, "oxygen_bond_angstrom": 1.969, "share_of_its_oxygens_on_Si": 0.3, "share_of_its_oxygens_on_Hf": 0.7}, "P": {"effective_coordination_number": 3.96, "oxygen_bond_angstrom": 1.545, "share_of_its_oxygens_on_Si": 0.06, "share_of_its_oxygens_on_Hf": 0.88}}, "Si_O_Si_bridges": 46, "oxygens_on_one_Si": 4, "O_O_bonds": 0}, "structure_from_the_learned_potentials": {"cell_angstrom": [10.5, 10.5, 29.0], "elements": "Si O O O O O O O O O Si Si O Si O O O O O Si O O Si Si Si O O Si O O O O O Si Si Si Si O O O Si O Si O O Si O Si O O O O O O O Si Si O O Si O Si Si O O Si O O O O O Si Hf Hf O Hf Hf O O O Hf O Hf O O O O O O O O O O O Hf Hf O O O O O O O O O O O Hf O O O Hf O Hf Hf O Hf O O Hf O Hf Hf O O Hf O O Hf O O Hf Hf O Hf O O O Hf O Hf O O Hf O O P P Li O O O P O O Li Li P O O O O Li O", "tags": "01001000000011111010000110011010001111010101011010101011001001100001111011121212221222222221112211222112122112121211121212221112211121211112122111111111111111111111", "positions_angstrom": [[1.001, 0.464, 6.315], [0.741, 9.184, 10.044], [0.733, 9.462, 5.689], [10.414, 1.648, 5.974], [2.747, 8.569, 11.662], [9.079, 9.995, 8.653], [3.467, 5.588, 7.528], [7.79, 6.24, 5.327], [2.524, 7.428, 5.702], [0.857, 7.606, 7.64], [3.625, 1.691, 6.779], [9.263, 5.832, 5.91], [9.297, 1.22, 12.73], [4.12, 9.444, 11.734], [6.626, 1.29, 12.21], [7.63, 2.155, 14.517], [7.126, 6.556, 11.713], [1.061, 4.887, 7.877], [0.981, 10.346, 12.441], [0.24, 6.236, 8.27], [2.949, 3.075, 7.266], [9.174, 3.035, 8.007], [0.988, 7.881, 6.038], [7.767, 5.135, 11.299], [2.232, 3.775, 11.362], [4.939, 6.402, 5.379], [7.831, 2.153, 5.949], [0.158, 1.251, 11.828], [0.03, 6.368, 9.844], [4.55, 7.909, 7.459], [5.207, 2.091, 10.167], [6.599, 3.22, 8.007], [0.977, 0.293, 7.921], [2.572, 4.368, 8.14], [7.748, 1.103, 13.365], [0.056, 10.371, 9.178], [0.128, 6.074, 11.432], [7.441, 8.956, 10.495], [10.41, 6.859, 5.318], [5.35, 8.451, 12.068], [3.802, 6.824, 6.494], [7.81, 2.316, 10.173], [9.294, 2.764, 6.383], [7.936, 4.846, 9.7], [5.089, 1.95, 6.111], [6.4, 7.812, 11.034], [2.57, 3.931, 9.723], [7.906, 3.385, 8.984], [1.136, 2.53, 11.837], [3.947, 0.714, 8.012], [3.909, 0.038, 12.902], [9.305, 6.053, 7.534], [10.353, 1.038, 10.266], [6.349, 5.993, 7.489], [6.759, 3.939, 11.821], [6.485, 2.456, 11.127], [7.565, 9.588, 8.983], [6.233, 4.165, 5.552], [0.337, 7.578, 12.093], [6.339, 5.727, 5.882], [6.504, 0.295, 8.757], [5.0, 0.716, 9.28], [1.171, 8.871, 11.566], [2.498, 0.951, 5.867], [7.126, 8.416, 7.964], [6.422, 2.822, 6.42], [9.533, 4.225, 5.658], [9.274, 5.282, 11.923], [5.598, 7.208, 9.759], [3.511, 3.622, 12.232], [4.4, 10.106, 10.289], [5.906, 7.376, 8.194], [1.76, 3.31, 19.438], [6.679, 0.519, 18.3], [2.781, 1.903, 18.142], [8.922, 7.1, 23.254], [5.146, 8.39, 19.489], [1.918, 8.355, 21.669], [3.324, 9.555, 20.086], [1.922, 0.38, 21.864], [3.671, 9.767, 22.153], [5.421, 8.355, 21.671], [7.532, 6.964, 16.976], [0.174, 5.951, 23.677], [3.671, 3.144, 23.624], [8.921, 5.628, 21.868], [0.171, 8.39, 23.626], [5.42, 3.104, 21.668], [7.167, 3.143, 23.624], [7.17, 8.393, 23.629], [3.672, 0.704, 23.678], [3.746, 0.066, 16.038], [3.661, 3.864, 19.979], [7.354, 10.051, 13.859], [3.671, 4.516, 22.153], [0.171, 9.765, 22.156], [9.47, 8.564, 17.384], [5.398, 8.819, 14.99], [0.172, 3.142, 23.622], [7.17, 0.703, 23.682], [1.922, 3.105, 21.668], [7.137, 9.447, 19.903], [0.266, 4.495, 20.116], [3.672, 5.953, 23.68], [5.554, 2.181, 17.678], [8.92, 8.355, 21.671], [5.423, 0.379, 21.864], [1.902, 0.17, 18.927], [5.845, 7.706, 17.662], [5.42, 5.63, 21.865], [3.744, 6.943, 19.755], [7.171, 9.766, 22.158], [0.799, 1.63, 19.683], [1.923, 7.1, 23.251], [5.635, 3.392, 19.436], [6.502, 5.441, 16.0], [2.569, 0.098, 14.276], [8.92, 0.379, 21.869], [2.46, 8.709, 14.912], [5.422, 1.85, 23.252], [7.936, 7.031, 19.017], [8.921, 1.851, 23.253], [5.421, 7.1, 23.254], [7.17, 5.954, 23.678], [4.464, 3.909, 15.717], [3.867, 1.985, 16.51], [6.938, 1.856, 19.735], [0.172, 0.703, 23.678], [1.922, 1.852, 23.251], [2.457, 8.552, 17.925], [9.308, 5.609, 17.36], [3.788, 8.447, 16.298], [7.17, 4.516, 22.153], [0.442, 9.499, 19.948], [0.172, 4.516, 22.152], [5.003, 10.031, 18.387], [7.174, 4.605, 20.037], [10.449, 7.005, 19.64], [9.09, 8.647, 19.492], [1.924, 5.63, 21.861], [1.954, 7.704, 19.693], [3.667, 8.394, 23.623], [8.92, 3.105, 21.669], [9.028, 5.358, 19.506], [8.869, 0.172, 18.258], [9.449, 0.076, 15.688], [5.01, 5.149, 16.478], [6.797, 9.396, 15.151], [3.432, 3.56, 13.978], [9.497, 3.619, 15.843], [5.151, 4.826, 17.961], [0.87, 4.024, 17.566], [9.875, 4.105, 17.204], [6.837, 10.385, 16.311], [2.627, 2.01, 14.894], [7.613, 3.838, 15.117], [9.295, 1.883, 15.275], [9.745, 10.087, 17.054], [4.094, 6.34, 16.18], [0.713, 10.451, 17.333], [7.721, 8.177, 15.427], [9.058, 3.494, 18.386], [8.95, 2.104, 19.903], [1.373, 5.131, 11.745]]}, "structure_after_r2SCAN": {"cell_angstrom": [10.5, 10.5, 29.0], "elements": "Si O O O O O O O O O Si Si O Si O O O O O Si O O Si Si Si O O Si O O O O O Si Si Si Si O O O Si O Si O O Si O Si O O O O O O O Si Si O O Si O Si Si O O Si O O O O O Si Hf Hf O Hf Hf O O O Hf O Hf O O O O O O O O O O O Hf Hf O O O O O O O O O O O Hf O O O Hf O Hf Hf O Hf O O Hf O Hf Hf O O Hf O O Hf O O Hf Hf O Hf O O O Hf O Hf O O Hf O O P P Li O O O P O O Li Li P O O O O Li O", "tags": "01001000000011111010000110011010001111010101011010101011001001100001111011121212221222222221112211222112122112121211121212221112211121211112122111111111111111111111", "positions_angstrom": [[1.001, 0.464, 6.315], [0.73, 9.151, 9.976], [0.733, 9.462, 5.689], [10.414, 1.648, 5.974], [2.734, 8.574, 11.655], [9.079, 9.995, 8.653], [3.467, 5.588, 7.528], [7.79, 6.24, 5.327], [2.524, 7.428, 5.702], [0.857, 7.606, 7.64], [3.625, 1.691, 6.779], [9.263, 5.832, 5.91], [9.75, 1.8, 12.716], [4.117, 9.413, 11.706], [7.012, 1.239, 12.325], [8.036, 1.922, 14.664], [7.124, 6.52, 11.733], [1.061, 4.887, 7.877], [0.917, 10.356, 12.25], [0.24, 6.236, 8.27], [2.949, 3.075, 7.266], [9.174, 3.035, 8.007], [0.988, 7.881, 6.038], [7.797, 5.104, 11.343], [2.446, 3.892, 11.36], [4.939, 6.402, 5.379], [7.831, 2.153, 5.949], [0.489, 1.332, 11.686], [-0.0, 6.351, 9.842], [4.55, 7.909, 7.459], [5.28, 1.942, 10.351], [6.599, 3.22, 8.007], [0.977, 0.293, 7.921], [2.572, 4.368, 8.14], [8.324, 1.171, 13.27], [0.056, 10.371, 9.166], [0.153, 6.072, 11.424], [7.427, 8.945, 10.496], [10.41, 6.859, 5.318], [5.356, 8.416, 12.102], [3.802, 6.824, 6.494], [7.868, 2.274, 10.145], [9.294, 2.764, 6.383], [7.926, 4.823, 9.743], [5.089, 1.95, 6.111], [6.398, 7.783, 11.036], [2.707, 4.026, 9.716], [7.906, 3.385, 8.984], [1.591, 2.474, 11.692], [3.947, 0.714, 8.012], [4.019, 0.116, 12.793], [9.305, 6.053, 7.534], [10.44, 1.136, 10.184], [6.349, 5.993, 7.489], [6.865, 3.844, 11.893], [6.622, 2.356, 11.185], [7.565, 9.588, 8.983], [6.233, 4.165, 5.552], [0.354, 7.576, 12.073], [6.339, 5.727, 5.882], [6.504, 0.295, 8.757], [5.0, 0.67, 9.292], [1.159, 8.893, 11.514], [2.498, 0.951, 5.867], [7.126, 8.416, 7.964], [6.422, 2.822, 6.42], [9.533, 4.225, 5.658], [9.308, 5.271, 11.965], [5.612, 7.17, 9.762], [3.738, 4.003, 12.238], [4.41, 9.983, 10.217], [5.906, 7.376, 8.194], [3.881, 3.238, 18.952], [8.807, 0.584, 17.976], [5.09, 1.95, 17.697], [11.041, 7.105, 22.85], [7.259, 8.41, 19.088], [4.037, 8.359, 21.266], [5.453, 9.565, 19.693], [4.041, 0.384, 21.46], [5.79, 9.771, 21.749], [7.54, 8.359, 21.268], [9.494, 6.87, 16.531], [2.293, 5.955, 23.274], [5.79, 3.148, 23.221], [11.04, 5.632, 21.464], [2.29, 8.395, 23.222], [7.538, 3.108, 21.264], [9.286, 3.147, 23.22], [9.29, 8.397, 23.225], [5.791, 0.708, 23.274], [5.324, -0.068, 15.956], [5.743, 3.867, 19.607], [8.726, 10.057, 13.521], [5.79, 4.52, 21.749], [2.29, 9.77, 21.752], [11.489, 8.84, 17.004], [7.134, 8.759, 14.854], [2.291, 3.147, 23.219], [9.289, 0.708, 23.279], [4.041, 3.11, 21.264], [9.35, 9.428, 19.458], [2.386, 4.426, 19.667], [5.791, 5.957, 23.277], [7.729, 2.221, 17.349], [11.039, 8.359, 21.268], [7.542, 0.384, 21.46], [4.259, 0.158, 18.34], [7.944, 7.614, 17.352], [7.539, 5.634, 21.461], [5.834, 6.998, 19.336], [9.29, 9.77, 21.754], [3.122, 1.508, 19.258], [4.042, 7.104, 22.848], [7.712, 3.386, 19.073], [8.326, 5.457, 15.58], [3.626, 0.22, 14.722], [11.039, 0.383, 21.465], [3.909, 8.697, 14.731], [7.541, 1.855, 22.848], [10.143, 6.967, 18.504], [11.04, 1.855, 22.849], [7.54, 7.105, 22.85], [9.288, 5.958, 23.274], [6.316, 3.936, 15.462], [6.172, 1.859, 15.945], [8.995, 1.821, 19.481], [2.291, 0.708, 23.275], [4.041, 1.857, 22.848], [4.379, 8.58, 17.588], [11.196, 5.35, 16.835], [5.375, 8.35, 15.824], [9.289, 4.521, 21.749], [2.569, 9.484, 19.483], [2.291, 4.52, 21.749], [7.133, 10.083, 18.04], [9.257, 4.627, 19.651], [12.564, 6.928, 19.238], [11.272, 8.539, 19.105], [4.043, 5.635, 21.458], [4.018, 7.701, 19.354], [5.786, 8.398, 23.22], [11.039, 3.109, 21.266], [11.123, 5.259, 19.05], [10.948, 0.666, 17.58], [11.772, 0.152, 15.117], [6.882, 5.155, 16.195], [8.559, 9.272, 14.86], [4.509, 3.644, 13.803], [10.978, 3.144, 15.554], [7.209, 4.858, 17.648], [2.66, 3.683, 16.983], [11.649, 3.789, 16.759], [8.931, 10.199, 16.01], [4.53, 2.026, 14.837], [8.973, 3.629, 14.939], [10.38, 1.594, 14.716], [11.81, 10.319, 16.625], [5.925, 6.322, 15.994], [2.823, 10.622, 16.858], [9.533, 8.071, 14.91], [10.966, 3.369, 18.106], [10.959, 2.054, 19.578], [1.38, 5.106, 11.719]]}, "run_times": ["melt and quench of 2 cells with the learned potential PET-MAD, 64 runs (164 atoms): 2,331 to 5,961 s each on 4 vCPUs (AMD EPYC, Intel Xeon).", "r²SCAN relaxation, 128 runs (164 atoms): 110 to 1,378 s each on 16 vCPUs (AMD EPYC, Intel Xeon).", "HSE06 single point, 4 runs (164 atoms): 411 to 694 s each on 16 vCPUs (AMD EPYC, Intel Xeon)."]}